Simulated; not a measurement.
{"formula": "Sb2Se3", "space_group": "Pnma", "property": "the optical frequencies, with the atoms that move in each", "method": {"name": "lattice dynamics at Γ, starting from the crystal as relaxed in B3LYP", "program": "our DFT code", "run_in": "B3LYP", "as_run": ["Our DFT code calculated the vibrations at Γ by perturbation theory in B3LYP, for the relaxed crystal. The force constants come from a coarser k-mesh than usual, and are corrected by the change that r²SCAN shows between the two."], "in_general": "The harmonic frequencies at the zone centre of the primitive cell are calculated in the ground state's own method and magnetic order, for a metal or an insulator. They leave out the longitudinal shift, anharmonicity and the rest of the zone, so they can't show that a crystal is stable. Against 15 or more crystals' measurements, r²SCAN's and HSE06's highest frequency was typically 2 or 3% off, more if soft. Our DFT code gives the force constants, or VASP the forces on displaced atoms, from which our own scripts take them. The scripts impose the crystal's symmetry and the acoustic sum rule, and find the modes."}, "notes": ["Our DFT code calculated the vibrations at Γ by perturbation theory in B3LYP, for the relaxed crystal. The force constants come from a coarser k-mesh than usual, and are corrected by the change that r²SCAN shows between the two."], "caution": "Some of these results are doubtful; see the notes after them.", "values": {"lowest_optical_vibration_at_Γ_in_cm⁻¹": -7, "highest_vibration_at_Γ_without_the_longitudinal_shift_in_cm⁻¹": 238}, "structure": {"cell": {"a": 14.204, "b": 4.051, "c": 12.209}, "sites": [["Sb", "4c", 0.0517, 0.25, 0.1687], ["Sb", "4c", 0.3787, 0.25, 0.9642], ["Se", "4c", 0.0438, 0.25, 0.6242], ["Se", "4c", 0.1871, 0.25, 0.3178], ["Se", "4c", 0.3729, 0.25, 0.5546]], "relaxed_in": "B3LYP", "starting_structure": "a measured one from the Crystallography Open Database"}, "notes_on_the_results": {"notes": ["Optical vibrations at Γ in cm⁻¹, each with the element that has the largest share of its kinetic energy: 7i (59% Sb), 13 (53% Sb), 13 (53% Se), 22 (84% Sb), 26 (95% Sb), 26 (79% Sb), 26 (55% Sb), 26 (95% Sb), 28 (56% Sb), 31 (59% Se), 32 (53% Se), 41 (64% Sb), 41 (64% Sb), 45 (58% Sb), 48 (56% Sb), 63 (55% Sb), 65 (73% Se), 65 (55% Sb), 66 (70% Se), 75 (70% Se), 76 (70% Se), 76 (69% Se), 76 (71% Se), 79 (52% Se), 81 (53% Se), 92 (55% Sb), 93 (53% Sb), 98 (100% Se), 98 (99% Se), 106 (92% Se), 106 (92% Se), 114 (100% Se), 114 (100% Se), 119 (93% Se), 119 (93% Se), 132 (93% Se), 132 (94% Se), 151 (65% Se), 151 (65% Se), 152 (67% Se), 152 (66% Se), 160 (61% Se), 162 (60% Se), 164 (66% Se), 166 (64% Se), 191 (55% Se), 192 (55% Se), 202 (66% Se), 203 (67% Se), 210 (61% Se), 214 (63% Se), 215 (57% Se), 217 (62% Se), 220 (59% Se), 220 (60% Se), 236 (58% Se), 238 (58% Se). In a polar crystal these are the transverse frequencies.", "The lowest frequency is too near zero to tell whether the crystal would distort, since for such a vibration a real one under 20 cm⁻¹ can't be told from an imaginary one.", "By site, the lowest vibration's kinetic energy is 38% Sb2, 20% Sb1, 14% Se2, 14% Se1 and 13% Se3.", "With an imaginary vibration, no element's frequency in step with its copies is given, nor the root mean square of all."], "on_the_method": {"caveats": ["The lowest frequency is too near zero to tell whether the crystal would distort, since for such a vibration a real one under 20 cm⁻¹ can't be told from an imaginary one.", "Its layers, chains or molecules are all but unbound in this functional, so its volume probably depends on where the relaxation stopped."]}}, "run_times": {"this_calculation": ["Our DFT code, B3LYP DFPT Γ-point phonons with their ground state (20 atoms, 6 k-points): 31 min on 32 vCPUs (Intel Xeon).", "Our DFT code, r²SCAN DFPT Γ-point phonons with their ground state, 2 runs (20 atoms): 3.6 min (6 k-points) and 20 min (40 k-points) on 16 vCPUs (AMD EPYC).", "Together these used 23 vCPU-hours."]}}